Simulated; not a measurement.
{"series": "added O (3/2 for each (1×1) cell), on bare bcc (110) faces of the class: metal", "what_changes": "the material, and with it the slab's cell and thickness", "about": "These values are gathered from the members' own records, and the series may have further members that aren't given here. A pair of members is compared in the methods that have both. The methods disagree on it if two put it in opposite orders, each by more than any stated margin, and it's otherwise too close to tell if one is within that margin. Signs are counted likewise. A percentage is null where the mean size is within the margin. Agreement between methods doesn't show that they're right.", "quantities": [{"quantity": "the mean energy of 1/2 O₂(g) → O(surface), in eV", "methods_and_checks": ["r²SCAN+rVV10, on the lowest structures that a search on learned potentials and DFT's relaxations found. A mean or a change counts from the starting surface. RPBE and rev-vdW-DF2 are single points on the r²SCAN+rVV10 structures and lattice, and of those only rev-vdW-DF2 has dispersion. The cell keeps the untreated lattice, so a modified layer can be strained. Energies have no zero-point, thermal or spin–orbit terms, and none is a barrier. Against measurements, r²SCAN+rVV10 overbound atoms on metals by a mean 12% of their bonds (28% for halogens), where RPBE erred by 5%, and its shifts of levels were off by 38%. Both missed our marks."], "members": [{"member": "bare Nb(110), at 19.6 per nm²", "note": "Back bonds broken in the cell: 6. Added atoms that lie beneath a neighbour: 6. New bonds among the surface's own atoms: 6 Nb–Nb.", "r²SCAN+rVV10": -4.84, "RPBE": -3.98, "rev-vdW-DF2": -4.59}, {"member": "bare Ta(110), at 19.6 per nm²", "note": "Back bonds broken in the cell: 6. Added atoms that lie beneath a neighbour: 6. New bonds among the surface's own atoms: 6 Ta–Ta.", "r²SCAN+rVV10": -4.89, "RPBE": -4.0, "rev-vdW-DF2": -4.62}, {"member": "bare W(110), at 21.2 per nm²", "note": "Back bonds broken in the cell: 10. Added atoms that lie beneath a neighbour: 6. Atoms other than H, N, O, S and halogens that lie over 1.2 Å from the starting places that they best match: 2 W (up to 2.8 Å; 2 lifted by over 1.5 Å, and at most 2.6). Its own record lists a doubt.", "r²SCAN+rVV10": -3.65, "RPBE": -3.01, "rev-vdW-DF2": -3.51}], "agreement": {"margin": 0.03, "all methods": {"on_each_member's_sign": {"agree": 3, "disagree": 0}, "on_each_pair's_order": {"agree": 2, "disagree": 0, "too_close_to_tell": 1}}, "RPBE against r²SCAN+rVV10": {"on_each_member's_sign": {"agree": 3, "disagree": 0}, "on_each_pair's_order": {"agree": 2, "disagree": 0, "too_close_to_tell": 1}, "mean_difference": 0.797, "mean_absolute_difference_as_percent_of_the_mean_size": 17.9, "mean_absolute_difference_in_changes_between_members_as_percent_of_their_mean_size": 20.2}, "rev-vdW-DF2 against r²SCAN+rVV10": {"on_each_member's_sign": {"agree": 3, "disagree": 0}, "on_each_pair's_order": {"agree": 2, "disagree": 0, "too_close_to_tell": 1}, "mean_difference": 0.22, "mean_absolute_difference_as_percent_of_the_mean_size": 4.9, "mean_absolute_difference_in_changes_between_members_as_percent_of_their_mean_size": 10.5}}}, {"quantity": "the change of the work function, in eV", "methods_and_checks": ["r²SCAN+rVV10, on the lowest structures that a search on learned potentials and DFT's relaxations found. A mean or a change counts from the starting surface. RPBE and rev-vdW-DF2 are single points on the r²SCAN+rVV10 structures and lattice, and of those only rev-vdW-DF2 has dispersion. The cell keeps the untreated lattice, so a modified layer can be strained. Energies have no zero-point, thermal or spin–orbit terms, and none is a barrier. Against measurements, r²SCAN+rVV10 overbound atoms on metals by a mean 12% of their bonds (28% for halogens), where RPBE erred by 5%, and its shifts of levels were off by 38%. Both missed our marks. A rebuilt layer's shift of levels depends on the structure that its search ended in, which all the methods share. In 76 such layers a second search moved it by a mean 22% (0.24 eV) in r²SCAN+rVV10, and by up to 2 eV, with a change of sign. It moved 78 plain overlayers' shifts by a mean 4%, and seven of those by 0.05 to 0.5 eV."], "members": [{"member": "bare Nb(110), at 19.6 per nm²", "r²SCAN+rVV10": -0.21, "RPBE": -0.16, "rev-vdW-DF2": -0.03}, {"member": "bare Ta(110), at 19.6 per nm²", "r²SCAN+rVV10": -0.77, "RPBE": -0.72, "rev-vdW-DF2": -0.52}, {"member": "bare W(110), at 21.2 per nm²", "note": "Its own record lists a doubt.", "r²SCAN+rVV10": 1.22, "RPBE": 1.19, "rev-vdW-DF2": 1.24}], "agreement": {"margin": 0.03, "all methods": {"on_each_member's_sign": {"agree": 2, "disagree": 0, "too_close_to_tell": 1}, "on_each_pair's_order": {"agree": 3, "disagree": 0}}, "RPBE against r²SCAN+rVV10": {"on_each_member's_sign": {"agree": 3, "disagree": 0}, "on_each_pair's_order": {"agree": 3, "disagree": 0}, "mean_difference": 0.0233, "mean_absolute_difference_as_percent_of_the_mean_size": 5.9, "mean_absolute_difference_in_changes_between_members_as_percent_of_their_mean_size": 4.0}, "rev-vdW-DF2 against r²SCAN+rVV10": {"on_each_member's_sign": {"agree": 2, "disagree": 0, "too_close_to_tell": 1}, "on_each_pair's_order": {"agree": 3, "disagree": 0}, "mean_difference": 0.15, "mean_absolute_difference_as_percent_of_the_mean_size": 20.5, "mean_absolute_difference_in_changes_between_members_as_percent_of_their_mean_size": 11.6}}}]}